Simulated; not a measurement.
{"material": "amorphous SiO₂/largely crystalline HfO₂ with an oxide layer of 75% Gd and 25% Ca", "family": "dipole layers between amorphous silica and largely crystalline hafnia", "design": {"dopant": "Gd", "codopant": "Ca", "share": 25}, "added_cations_1e14_per_cm2": {"Ca": 1.81, "Gd": 5.44}, "method": "Learned potentials made this structure. NEP89 quenched the two films, and PET-MAD relaxed them, and then, with every mass set to 25 u, melted the middle of the stack at 5000 K, held it at 3200 K for 4.5 ps, cooled it to 1400 K in 9 ps and then to 100 K, and relaxed it. r²SCAN in VASP at 420 eV (PAW, Γ point, dipole correction) then relaxed it for up to 12 steps, towards 0.12 eV/Å. Atoms tagged 0 stayed where the potentials put them, and those tagged 2 moved as one body. A threshold shift is the vacuum step of a blank, which is the same stack with a layer of HfO₂, less this stack's. The learned potential is poor for open 4f shells, so it melted Y in place of Gd, and only the DFT relaxation tells the two apart. There Gd is trivalent, with its 4f electrons held in the core, so their levels are left out of the gap. Our DFT code has no PAW file of Eu, Gd or Yb with 4f in the core, so VASP calculated these cells. The undoped ones are our DFT code's.", "check_against_measurements": "This method missed its check: for six elements, differences between mean shifts were 0.32 V off, where 0.25 was allowed and predicting no change gives 0.44. That supports a large change's direction, and not its size. The other quantities are unchecked. No measured shift was compared for Ca. Measured with Gd alone, in other stacks: about −0.35 V from a cap of unknown dose, though +0.11 V without the gate's silicon overlayer (Caraveo-Frescas et al., Applied Physics Letters, 2012).", "limits": "There is no silicon channel, gate metal or fixed charge, and the layer was put at the interface by hand. The potentials have no explicit long-range electrostatics. PET-MAD's energies favour large dipoles more than r²SCAN's do, so it probably exaggerates differences between layers. The slab's free faces can set its gap. The melt's height is fixed by an assumed volume for each oxide, which the added thickness mostly repeats.", "note": "This is one small glass. Its step scatters from glass to glass by 0.6 to 1.2 V, depending on the layer, so only the mean of many is a prediction. A state's shares are of its weight inside VASP's PAW spheres, and another division would give other shares.", "zero_of_the_shifts": "The blank only adds HfO₂ to HfO₂, which should shift nothing, yet its vacuum step lies 0.26 ± 0.05 V from that of the stack with no layer, for an unknown cause. So the zero of these shifts is unsure by about that much, and those from the blank were mostly more negative than the measured ones.", "threshold_shift_of_all_cells_V": {"mean": -0.67, "standard_error": 0.079, "cells": 127, "mean_from_the_stack_with_no_layer": -0.409}, "r2SCAN": {"vacuum_step_hafnia_less_silica_eV": -0.993, "slab_gap_eV": 4.312, "highest_filled_state_shares": {"O": 0.96, "Si": 0.0, "Hf": 0.0, "Gd": 0.03, "Ca": 0.0}, "lowest_empty_state_shares": {"O": 0.14, "Si": 0.0, "Hf": 0.85, "Gd": 0.01, "Ca": 0.0}, "threshold_shift_V": 0.259, "largest_force_left_eV_per_angstrom": 0.095, "dopants": {"Ca": {"effective_coordination_number": 4.94, "oxygen_bond_angstrom": 2.363, "share_of_its_oxygens_on_Si": 0.6, "share_of_its_oxygens_on_Hf": 0.7}, "Gd": {"effective_coordination_number": 5.12, "oxygen_bond_angstrom": 2.275, "share_of_its_oxygens_on_Si": 0.5, "share_of_its_oxygens_on_Hf": 0.65}}, "Si_O_Si_bridges": 39, "oxygens_on_one_Si": 18, "O_O_bonds": 0}, "structure_from_the_learned_potentials": {"cell_angstrom": [10.5, 10.5, 29.0], "elements": "O O Si O O O O O O O Si O O O Si Si O O Si Si O O Si Si O O Si O Si Si O Si Si Si Si Si O Si Si O Si O Si O O O O O Si O O O O O O Si O O O O O O O Si O O Si O O O O O O Hf Hf Hf O O O Hf O O O O O Hf O O O Hf Hf Hf O O O Hf O O O O O Hf O O O O O O O Hf O O O O Hf O Hf O O Hf Hf O O O Hf O O O O O Hf O Hf Hf Hf Hf O Hf O O O Hf O Hf O O Gd Gd Ca O O O Ca O Gd O O O O Gd Gd Gd O", "tags": "1010001011010010111101101000001110001111111110101111000010000010000101112211222121112211111212222121121221212212111112122111222222211112111222211111111111111111111", "positions_angstrom": [[8.594, 8.823, 10.02], [10.096, 2.97, 6.069], [2.166, 10.398, 11.115], [10.276, 7.886, 8.192], [8.275, 9.634, 7.549], [0.673, 5.413, 7.311], [8.556, 5.161, 10.35], [6.567, 9.819, 5.404], [0.545, 5.873, 9.624], [7.831, 5.044, 15.327], [7.968, 6.648, 6.418], [6.872, 6.592, 13.242], [10.433, 0.871, 7.614], [6.603, 4.826, 8.41], [5.717, 6.417, 12.202], [10.237, 1.318, 6.059], [9.547, 7.131, 14.913], [2.074, 2.434, 14.608], [8.445, 9.946, 17.152], [3.254, 4.846, 11.771], [8.426, 7.992, 5.562], [3.461, 0.819, 10.622], [6.822, 2.672, 12.007], [3.906, 7.888, 7.968], [2.989, 6.248, 10.941], [9.047, 0.356, 5.435], [1.273, 0.52, 8.445], [5.052, 3.951, 6.588], [8.095, 9.594, 5.936], [8.754, 8.41, 8.501], [4.621, 5.226, 12.622], [3.574, 7.762, 10.965], [3.249, 2.258, 9.801], [2.573, 0.771, 5.905], [4.541, 2.48, 7.039], [5.128, 10.182, 6.069], [2.57, 8.888, 11.525], [6.997, 3.813, 14.743], [8.605, 9.056, 11.615], [7.284, 9.086, 17.869], [6.98, 4.874, 9.973], [4.809, 7.804, 12.038], [1.561, 3.944, 14.303], [3.302, 3.569, 10.766], [2.16, 4.557, 12.91], [2.347, 10.496, 7.34], [8.183, 1.889, 11.872], [4.578, 6.407, 7.819], [10.045, 4.527, 9.88], [0.023, 3.597, 11.08], [6.174, 6.097, 10.676], [6.472, 3.49, 10.642], [7.896, 7.128, 7.987], [5.435, 1.147, 6.751], [3.135, 2.264, 6.243], [9.962, 4.317, 7.031], [7.141, 9.383, 12.156], [4.354, 2.448, 8.646], [2.32, 7.533, 7.729], [6.473, 6.124, 6.061], [8.878, 5.3, 6.308], [1.109, 0.936, 5.224], [4.058, 8.318, 9.518], [0.96, 6.769, 8.205], [9.624, 3.639, 8.478], [4.681, 8.892, 6.954], [5.628, 5.337, 7.212], [1.834, 1.982, 9.034], [3.78, 10.468, 5.145], [9.644, 10.153, 12.234], [1.998, 5.026, 15.475], [1.154, 10.173, 9.819], [5.737, 5.642, 21.844], [6.992, 2.14, 23.426], [5.48, 2.126, 19.74], [8.555, 1.886, 19.326], [8.46, 5.644, 22.031], [5.738, 2.141, 21.844], [5.7, 0.391, 23.8], [6.251, 1.59, 16.273], [5.698, 7.397, 23.8], [8.411, 9.456, 15.61], [3.594, 9.652, 14.106], [9.665, 5.552, 17.46], [0.445, 3.893, 23.792], [9.576, 7.392, 22.319], [4.528, 0.264, 20.157], [9.668, 7.458, 20.222], [2.575, 1.918, 19.148], [4.306, 8.951, 15.865], [9.776, 9.156, 14.136], [6.994, 9.139, 23.426], [9.567, 3.797, 20.201], [3.212, 2.143, 22.04], [5.74, 9.137, 21.842], [9.575, 3.892, 22.318], [0.446, 0.392, 23.793], [7.029, 0.558, 19.806], [8.462, 9.141, 22.032], [2.093, 9.417, 19.266], [9.276, 7.797, 12.443], [4.324, 7.395, 22.33], [5.722, 0.01, 15.316], [8.142, 7.39, 23.849], [2.887, 3.892, 23.852], [0.919, 7.266, 18.434], [5.699, 3.895, 23.801], [9.823, 0.44, 20.198], [8.139, 3.892, 23.844], [1.737, 9.141, 23.425], [1.47, 4.666, 19.295], [0.445, 7.392, 23.793], [7.777, 2.461, 15.219], [8.0, 1.04, 17.365], [5.675, 5.696, 19.716], [2.834, 0.021, 16.467], [0.98, 2.832, 19.73], [0.488, 5.636, 21.836], [4.989, 1.572, 17.817], [1.738, 5.64, 23.424], [6.994, 5.642, 23.425], [4.601, 5.715, 18.028], [9.874, 9.593, 17.806], [10.424, 0.653, 14.516], [9.575, 0.393, 22.32], [3.21, 9.145, 22.04], [2.886, 0.393, 23.855], [3.211, 5.644, 22.038], [0.485, 2.14, 21.838], [8.141, 0.391, 23.847], [4.326, 0.393, 22.331], [4.611, 9.082, 18.061], [6.116, 9.096, 19.561], [0.158, 9.106, 19.581], [3.292, 0.277, 18.416], [4.326, 3.895, 22.328], [7.052, 3.222, 19.101], [1.908, 0.347, 14.612], [1.063, 8.872, 14.875], [0.487, 9.138, 21.838], [8.458, 2.142, 22.031], [1.739, 2.142, 23.424], [2.884, 7.392, 23.853], [10.27, 5.714, 19.309], [10.243, 2.362, 18.232], [1.644, 0.644, 12.436], [10.148, 1.892, 12.535], [0.795, 6.924, 16.175], [9.575, 3.51, 16.311], [7.127, 3.914, 13.123], [10.418, 3.938, 14.149], [5.549, 3.555, 15.49], [7.667, 7.119, 16.314], [2.984, 7.426, 16.436], [8.858, 5.807, 13.279], [4.522, 7.325, 20.238], [6.936, 7.171, 19.481], [5.468, 7.354, 15.6], [4.641, 3.891, 20.239], [4.254, 5.565, 15.908], [3.065, 7.374, 18.645], [5.411, 10.224, 12.924], [5.615, 1.788, 12.578]]}, "structure_after_r2SCAN": {"cell_angstrom": [10.5, 10.5, 29.0], "elements": "O O Si O O O O O O O Si O O O Si Si O O Si Si O O Si Si O O Si O Si Si O Si Si Si Si Si O Si Si O Si O Si O O O O O Si O O O O O O Si O O O O O O O Si O O Si O O O O O O Hf Hf Hf O O O Hf O O O O O Hf O O O Hf Hf Hf O O O Hf O O O O O Hf O O O O O O O Hf O O O O Hf O Hf O O Hf Hf O O O Hf O O O O O Hf O Hf Hf Hf Hf O Hf O O O Hf O Hf O O Gd Gd Ca O O O Ca O Gd O O O O Gd Gd Gd O", "tags": "1010001011010010111101101000001110001111111110101111000010000010000101112211222121112211111212222121121221212212111112122111222222211112111222211111111111111111111", "positions_angstrom": [[8.54, 8.875, 9.982], [10.096, 2.97, 6.069], [2.149, 10.359, 11.09], [10.276, 7.886, 8.192], [8.275, 9.634, 7.549], [0.673, 5.413, 7.311], [8.546, 5.211, 10.321], [6.567, 9.819, 5.404], [0.548, 5.879, 9.617], [7.866, 4.984, 15.238], [7.968, 6.648, 6.418], [6.932, 6.57, 13.23], [10.433, 0.871, 7.614], [6.603, 4.826, 8.41], [5.744, 6.436, 12.217], [10.237, 1.318, 6.059], [9.552, 7.101, 14.742], [2.078, 2.404, 14.514], [8.412, 9.874, 16.994], [3.295, 4.834, 11.755], [8.426, 7.992, 5.562], [3.467, 0.774, 10.614], [6.805, 2.664, 11.916], [3.906, 7.888, 7.968], [3.032, 6.22, 10.902], [9.047, 0.356, 5.435], [1.273, 0.52, 8.445], [5.052, 3.951, 6.588], [8.095, 9.594, 5.936], [8.754, 8.41, 8.501], [4.646, 5.237, 12.638], [3.587, 7.743, 10.954], [3.267, 2.231, 9.812], [2.573, 0.771, 5.905], [4.541, 2.48, 7.039], [5.128, 10.182, 6.069], [2.546, 8.844, 11.49], [7.041, 3.764, 14.63], [8.584, 9.037, 11.572], [7.204, 9.049, 17.669], [6.973, 4.908, 9.96], [4.807, 7.796, 12.041], [1.568, 3.912, 14.233], [3.339, 3.54, 10.776], [2.177, 4.569, 12.869], [2.347, 10.496, 7.34], [8.105, 1.788, 11.747], [4.578, 6.407, 7.819], [10.03, 4.555, 9.868], [-0.052, 3.678, 11.128], [6.171, 6.121, 10.678], [6.469, 3.506, 10.573], [7.896, 7.128, 7.987], [5.435, 1.147, 6.751], [3.135, 2.264, 6.243], [9.962, 4.317, 7.031], [7.136, 9.315, 12.169], [4.354, 2.448, 8.646], [2.32, 7.533, 7.729], [6.473, 6.124, 6.061], [8.878, 5.3, 6.308], [1.109, 0.936, 5.224], [4.078, 8.319, 9.515], [0.96, 6.769, 8.205], [9.624, 3.639, 8.478], [4.681, 8.892, 6.954], [5.628, 5.337, 7.212], [1.834, 1.97, 9.063], [3.78, 10.468, 5.145], [9.628, 10.133, 12.179], [1.99, 4.977, 15.415], [1.157, 10.135, 9.788], [5.752, 5.617, 21.657], [7.007, 2.115, 23.239], [5.509, 2.11, 19.56], [8.575, 1.814, 19.149], [8.475, 5.619, 21.844], [5.753, 2.116, 21.657], [5.715, 0.366, 23.614], [6.274, 1.559, 16.152], [5.713, 7.372, 23.613], [8.389, 9.412, 15.443], [3.55, 9.695, 13.995], [9.754, 5.455, 17.34], [0.46, 3.868, 23.605], [9.592, 7.368, 22.132], [4.541, 0.254, 19.995], [9.666, 7.421, 20.071], [2.634, 1.942, 18.988], [4.245, 8.962, 15.732], [9.794, 9.111, 14.024], [7.009, 9.114, 23.239], [9.589, 3.756, 20.025], [3.228, 2.118, 21.853], [5.756, 9.112, 21.655], [9.59, 3.867, 22.131], [0.461, 0.367, 23.606], [7.043, 0.513, 19.639], [8.477, 9.116, 21.845], [2.068, 9.43, 19.099], [9.312, 7.762, 12.304], [4.339, 7.37, 22.143], [5.706, 0.002, 15.2], [8.157, 7.366, 23.662], [2.902, 3.868, 23.665], [0.904, 7.239, 18.343], [5.714, 3.87, 23.614], [9.822, 0.386, 20.034], [8.155, 3.868, 23.657], [1.752, 9.116, 23.239], [1.495, 4.617, 19.153], [0.46, 7.367, 23.606], [7.807, 2.39, 15.057], [8.024, 0.98, 17.207], [5.705, 5.714, 19.55], [2.79, 0.009, 16.356], [1.006, 2.784, 19.561], [0.503, 5.612, 21.649], [5.0, 1.516, 17.664], [1.753, 5.615, 23.237], [7.009, 5.618, 23.238], [4.687, 5.736, 17.837], [9.824, 9.486, 17.662], [10.399, 0.616, 14.478], [9.59, 0.368, 22.133], [3.225, 9.12, 21.853], [2.901, 0.368, 23.668], [3.226, 5.619, 21.851], [0.5, 2.115, 21.651], [8.156, 0.366, 23.66], [4.341, 0.368, 22.144], [4.58, 9.077, 17.899], [6.107, 9.082, 19.4], [0.154, 9.058, 19.425], [3.291, 0.268, 18.285], [4.342, 3.87, 22.142], [7.084, 3.13, 18.852], [1.875, 0.33, 14.537], [1.078, 8.846, 14.737], [0.502, 9.113, 21.651], [8.473, 2.117, 21.845], [1.754, 2.117, 23.237], [2.9, 7.368, 23.666], [10.304, 5.671, 19.188], [10.282, 2.266, 18.086], [1.594, 0.624, 12.38], [10.07, 1.876, 12.531], [0.757, 6.86, 16.077], [9.587, 3.439, 16.213], [7.197, 3.894, 13.01], [10.432, 3.908, 14.069], [5.588, 3.497, 15.361], [7.545, 7.16, 15.902], [2.965, 7.421, 16.284], [8.954, 5.714, 13.082], [4.548, 7.314, 20.078], [6.945, 7.2, 19.391], [5.37, 7.394, 15.334], [4.709, 3.886, 20.058], [4.251, 5.537, 15.715], [3.067, 7.356, 18.495], [5.387, 10.278, 12.835], [5.549, 1.874, 12.508]]}, "run_times": ["melt and quench of 2 cells with the learned potential PET-MAD, 64 runs (163 atoms): 2,271 to 5,568 s each on 4 vCPUs (AMD EPYC, Intel Xeon).", "r²SCAN relaxation in VASP, 127 runs (163 atoms): 936 to 10,244 s each on 16 vCPUs (AMD EPYC, Intel Xeon).", "HSE06 single point in VASP, 4 runs (163 atoms): 1,462 to 2,427 s each on 16 vCPUs (AMD EPYC, Intel Xeon)."]}